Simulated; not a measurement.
{"formula": "BiAl2Se4", "space_group": "P4/nnc", "property": "point defect", "of": {"defect": "Se vacancy"}, "method": {"name": "r²SCAN+rVV10 supercell at one k-point, searched from several starting structures in PBEsol, corrected for its size, and set against HSE06's band edges", "program": "VASP 6.6.1, with our DFT code for the band edges and the permittivity, and pydefect 0.10.1 for the correction", "known_error": "Seven anion vacancies' levels were 0.6 eV from measured ones on average; formation energies were 0.5 eV off for Schottky and Frenkel pairs, nearly all in halides, and a like calculation of neutral oxygen vacancies was 0.8 eV off."}, "notes": ["Charges from +2 to −4 were calculated, in a supercell of 56 atoms whose images lie 11.0 Å apart. There, at one mean-value k-point, away from Γ, VASP relaxed 27 defect structures with PBEsol, and then, with r²SCAN+rVV10, the best at each charge that the defect held. A relaxation stops, often at its first step in the second functional, once it is predicted to gain under 4 meV more in the first or 8 meV in the second, and that gain is counted. One that runs out of steps may have up to 50 meV left. The size correction (after Kumagai and Oba) uses a static permittivity of 8.7 to 17.3 by axis.", "The remaining notes are on the crystal's structure and ground state.", "Without spin–orbit coupling, the gap in r²SCAN+rVV10 of a compound of Pb, Bi or Po can be far wider than the real one, as it is in PbTe and Bi₂Te₃.", "With spin–orbit coupling a gap in r²SCAN+rVV10 is usually too narrow, so it needn't be nearer the real one than the gap without."], "caution": "The crystal's structure or ground state is in some doubt; see the notes after the results.", "structure": {"origin_choice": 2, "cell": {"a": 7.793, "c": 12.445}, "sites": [["Bi", "4e", 0.25, 0.25, 0.1235], ["Al", "4c", 0.25, 0.75, 0.75], ["Al", "4d", 0.25, 0.75, 0], ["Se", "16k", 0.0785, 0.5893, 0.1253]], "relaxed_in": "r²SCAN+rVV10", "starting_structure": "a calculated one from the Materials Project"}, "values": {"host_band_gap_eV": 3.02, "stable_charges": [2, 0, -2, -3], "transition_levels": [{"charges": "+2/0", "above_valence_band_eV": 1.39, "below_conduction_band_eV": 1.63}, {"charges": "0/-2", "above_valence_band_eV": 1.77, "below_conduction_band_eV": 1.24}, {"charges": "-2/-3", "above_valence_band_eV": 2.43, "below_conduction_band_eV": 0.59}], "formation_energy_with_fermi_level_at_valence_band_top_eV": {"+2": -0.44, "+1": 1.27, "0": 2.35, "-1": 4.45, "-2": 5.9, "-3": 8.33, "-4": 11.96}, "formation_energy_with_fermi_level_in_mid_gap_eV": 2.35, "growth_for_these_energies": {"favours_the_defect": "most", "chemical_potentials_from_elements_at_0_K_eV": {"Se": -1.0}, "in_equilibrium_with": ["elemental Bi", "solid Al₂Se₃ (structure by analogy)"]}, "opposite_growth": {"chemical_potentials_from_elements_at_0_K_eV": {"Se": -0.19}, "in_equilibrium_with": ["solid Bi₂Se₃ from the Materials Project", "solid Al₂Se₃ (structure by analogy)"], "adds_to_formation_energy_eV": 0.81}, "unpaired_electrons": {"+2": 0, "0": 0, "-2": 0, "-3": 1}, "capture_of_a_carrier": {"charge_before": -1, "captures": "electron", "zero_phonon_line_eV": 1.57, "relaxation_energy_eV": 1.32, "mean_phonon_energy_meV": null, "huang_rhys_factor": null, "classical_barrier_to_nonradiative_capture_eV": null, "emission_peak_if_radiative_eV": null, "emission_width_at_300_K_eV": null}}, "ground_state": {"method": "r²SCAN+rVV10", "program": "our DFT code", "energy_above_hull_meV_per_atom": 0, "magnetic_order": "none"}, "notes_on_the_results": {"notes": ["Aligned by the mean electrostatic potential, HSE06's valence-band top lies 0.23 eV below r²SCAN+rVV10's, and its conduction-band bottom 0.13 eV above r²SCAN+rVV10's, whose gap is 2.66 eV with the supercell's settings. These values leave out spin–orbit coupling, which narrows the ground state's gap by 0.87 eV. Unless it is said below, a deep level stays put while those edges move, so its depth changes by that edge's shift.", "The level (+2/0) takes more than one electron at once (negative U), and there the charge +1 lies 0.31 eV higher. The level (0/−2) takes more than one electron at once (negative U), and there the charge −1 lies 0.32 eV higher.", "At a charge of 0, its 2 nearest Al (at first 2.40 Å away) move about 0.05 Å inwards. At a charge of +2, one Al atom nearby moves 1.3 Å away from the site, and then has 4 Se at 2.33 to 2.63 Å, while one other Al atom moves 1.2 Å away from the site. At a charge of −2, one Bi atom nearby moves 3.2 Å, into the empty site, and then has 2 Al at 2.68 Å and 1 Bi at 3.00 Å, while one other Bi atom moves 1.9 Å towards the site. At a charge of −3, with one unpaired electron and 85% of the atoms' spin on one Bi, one Bi atom nearby moves 3.3 Å, into the empty site, and then has 2 Al at 2.69 Å and 1 Bi at 3.04 Å, while one other Bi atom moves 2.9 Å.", "At a charge of −4 it or the atoms near it can rearrange, but the best such structure that was found misses being stable by 0.62 eV where it comes nearest: one Bi atom nearby moves 3.0 Å, into the empty site, and then has 2 Al at 2.63 to 2.65 Å.", "At a charge of −1 the defect can capture an electron from the conduction-band bottom, which frees 1.57 eV. The atoms then rearrange, by 43.8 amu^½ Å in mass-weighted distance, and give 1.32 eV to phonons, so the emission peaks at 0.25 eV. Of that relaxation, 0.18 eV is the correction for the cell's size, mostly for the ions' polarisation beyond it. The motion and its forces are only those within the cell. An atom moves by 1.5 Å or more, so that distance is too long if a like site lies nearer. By the forces that set off that motion, the phonons' mean energy is 8 meV, and so the Huang–Rhys factor is 164. That makes the band 0.24 eV wide at half its height in the cold, and 0.62 eV at 300 K. The two states' parabolas cross 0.01 eV up, which is the classical barrier to capture without light. Any error in HSE06's gap passes into these energies. This capture is at the level (−1/−2), 1.45 eV above the valence-band top and 1.57 eV below the conduction-band bottom. That isn't among the levels above, since the state at a charge of −1 misses being stable by 0.32 eV where it comes nearest. In that state, with one unpaired electron and 61% of the atoms' spin on one Bi, one Bi atom nearby moves 1.1 Å towards the site, and then has 2 Se at 2.89 to 3.22 Å, 2 Al at 2.94 to 3.01 Å and 1 Bi at 3.37 Å. One pair of parabolas doesn't describe so long a move, so the phonons' energy, the Huang–Rhys factor and the barrier can't be trusted. By these energies so much of what the capture frees goes to phonons that it would hardly give light, so its peak and width are only for information. The electron is taken from its band's edge, though by this method it first traps itself in this crystal, by 0.25 eV, which would lower the zero-phonon line by as much. In our tests in GaN, this method's emission peaks were 0.15 to 0.9 eV too low.", "With the Fermi level less than 0.22 eV above the valence-band top, or less than 0.24 eV below the conduction-band bottom, its energy is below zero, so it would form until it had pushed the Fermi level back.", "The size correction reaches 2.0 eV, so the energy at a charge of −4 is less sure. At a charge of −2 and −3 it has in effect become Bi on Se's site beside a vacancy of Bi. No barrier to that change was calculated, so a plain vacancy may persist, with other levels. Only the nearest neighbours are listed, so longer bonds may be left out. In such a compound of Bi, HSE06's gap may be too wide as well as too narrow, and the levels' depths err with it. The edges' error also passes into the formation energies of charged states, and of those with a shallow or localised carrier.", "The remaining notes are on the crystal's structure and ground state.", "The ground state's band edges weren't searched for again with spin–orbit coupling, so its gap with that may be too wide."]}, "run_times": {"this_property": ["Our DFT code, r²SCAN single point (28 atoms, 18 k-points): 23 s on 4 vCPUs (AMD EPYC).", "Our DFT code, r²SCAN single point (28 atoms, 75 k-points): 14 s on 16 vCPUs (AMD EPYC).", "Our DFT code, r²SCAN single point with band energies, 6 runs (28 atoms, 18 k-points): from 11 s (bands at 8 k-points) to 19 s (bands at 30 k-points) on 16 vCPUs (AMD EPYC), summing to 1.7 min.", "Our DFT code, r²SCAN single point with band energies (28 atoms, 32 k-points, bands at 4 k-points): 33 s on 4 vCPUs (AMD EPYC).", "Our DFT code, HSE06 single point with band energies (28 atoms, 18 k-points, bands at 5 k-points): 3.6 min on 32 vCPUs (AMD EPYC).", "Our DFT code, r²SCAN DFPT Γ-point phonons, permittivity and Born charges with their ground state (28 atoms, 36 k-points, further k-points of its own for the field's response): 2.7 min on 16 vCPUs (AMD EPYC).", "pydefect, finite-size charge corrections, 29 runs: 2 to 3 s each on 4 vCPUs, summing to 68 s.", "Its runs, timed or not, include those on the perfect crystal, and any on an element, but not those behind its hull of competing phases."]}}